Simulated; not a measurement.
{"formula": "CrRh3", "space_group": "Pm-3m", "property": "Raman spectrum", "method": {"name": "harmonic modes at Γ, from force constants by displacements in r²SCAN", "program": "The DFT code, with our own scripts for the modes and their symmetries", "known_error": "In our tests on 8 metals, half of 23 measured Raman lines were met within 2.1%, but three were 13 to 15% off."}, "notes": ["Scattering by magnons is left out.", "The k-points can move a metal's low modes far: in our tests a denser mesh raised one by half in one metal, and made a large imaginary one real in another.", "The remaining notes are on the crystal's structure and ground state.", "r²SCAN can give a metal moments that are too large, or that the real one lacks, and can choose the wrong order."], "structure": {"cell": {"a": 3.784}, "sites": [["Cr", "1a", 0, 0, 0], ["Rh", "3c", 0, 0.5, 0.5]], "relaxed_in": "r²SCAN", "starting_structure": "a calculated one from the Materials Project"}, "values": {"lines_allowed_by_symmetry": 0, "strongest_line_cm-1": null, "strongest_line_percent_of_area": null, "strongest_line_efficiency_1e-9_per_cm_per_sr": 0, "total_efficiency_1e-9_per_cm_per_sr": 0, "lines": [], "optical_modes_by_where_symmetry_allows_them": {"infrared": "2T1u", "neither Raman nor infrared": "T2u"}}, "ground_state": {"method": "r²SCAN", "program": "dft", "energy_above_hull_meV_per_atom": 0, "magnetic_order": "antiferromagnetic"}, "notes_on_the_results": {"notes": ["There is no first-order Raman line. Weaker scattering by pairs of phonons isn't calculated.", "A separate calculation of its harmonic spectrum, by frozen waves, found no imaginary mode at its own wavevectors.", "The remaining notes are on the crystal's structure and ground state.", "An estimate puts this formula's other structure higher. It rests on a stored DFT result in the DFT code's r²SCAN."]}, "run_times": {"this_property": ["r²SCAN finite-difference Γ-point phonons with their ground state (8 atoms, 9×9×9 k-mesh, spin-polarised): 1.9 min on 16 vCPUs (AMD EPYC)."]}}